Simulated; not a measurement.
{"formula": "Sc2Au4ZnAl", "space_group": "R-3m", "property": "plasma frequency and Fermi velocity", "method": {"name": "r²SCAN", "program": "The DFT code and BoltzTraP2 26.3.1", "known_error": "In our tests on 28 metals, its plasma frequencies missed the measured ones by 13% in the median and were mostly too high, most of all in the magnets Fe and FeSn, at 1.7 and 2.6 times the measured."}, "notes": ["BoltzTraP2 interpolated the bands from 1030 irreducible k-points. The sums over the Fermi surface are at 300 K, without spin–orbit coupling. The plasma frequency is Drude's, unscreened. All electrons are taken to have one mean free path λ, which isn't calculated. Correlations that make electrons heavier are left out."], "values": {"plasma_frequency_eV": 5.37, "rms_fermi_velocity_1e5_m_per_s": 6.5, "resistivity_times_mean_free_path_1e-16_ohm_m2": 12.1, "lowest_plasma_frequency_eV": 5.3, "highest_plasma_frequency_eV": 5.5, "resistivity_times_mean_free_path_along_best_axis_1e-16_ohm_m2": 11.8, "resistivity_times_mean_free_path_along_worst_axis_1e-16_ohm_m2": 12.3}, "structure": {"cell": {"a": 4.621, "c": 22.685}, "sites": [["Sc", "6c", 0, 0, 0.2522], ["Au", "6c", 0, 0, 0.1276], ["Au", "6c", 0, 0, 0.3776], ["Zn", "3a", 0, 0, 0], ["Al", "3b", 0, 0, 0.5]], "relaxed_in": "r²SCAN", "starting_structure": "a calculated one from the Alexandria database"}, "ground_state": {"method": "r²SCAN", "program": "dft", "energy_above_hull_meV_per_atom": 30, "magnetic_order": "none"}, "notes_on_the_results": {"notes": ["The plasma frequency is 5.30 eV in the ab plane and 5.50 along c, with a root mean square of 5.37. On their own k-mesh, these sums have 0.46 states per eV and atom at the Fermi level.", "The resistivity times λ is 12.3 × 10⁻¹⁶ Ω m² in the ab plane and 11.8 along c, with a harmonic mean of 12.1."]}, "run_times": {"this_property": ["r²SCAN single point with band energies, 2 runs (8 atoms, 392 k-points): 15 s (bands at 58 k-points) and 19 s (bands at 144 k-points) on 4 vCPUs (AMD EPYC).", "r²SCAN single point with band energies, 5 runs (8 atoms, 392 k-points): from 11 s (bands at 320 k-points) to 22 s (bands at 1,030 k-points) on 16 vCPUs (AMD EPYC), summing to 75 s.", "BoltzTraP2, band interpolation and Boltzmann transport, 4 runs (8 atoms): from 10 s (7 bands, 396 irreducible k-points) to 20 s (7 bands, 1,030 irreducible k-points) on 4 vCPUs (AMD EPYC), summing to 55 s.", "Together these used 26 vCPU-minutes."]}}